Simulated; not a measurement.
{"formula": "ScTiCo2Sb2", "space_group": "Pmn2_1", "property": "plasma frequency and Fermi velocity", "method": {"name": "r²SCAN", "program": "The DFT code and BoltzTraP2 26.3.1", "known_error": "In our tests on 28 metals, its plasma frequencies missed the measured ones by 13% in the median and were mostly too high, most of all in the magnets Fe and FeSn, at 1.7 and 2.6 times the measured."}, "notes": ["BoltzTraP2 interpolated the bands from 1104 irreducible k-points. The sums over the Fermi surface are at 300 K, without spin–orbit coupling. The plasma frequency is Drude's, unscreened. All electrons are taken to have one mean free path λ, which isn't calculated. Correlations that make electrons heavier are left out.", "These are the figures of the magnetic order that is given, and can change much with that order.", "The remaining notes are on the crystal's structure and ground state.", "r²SCAN puts the magnetic metals Cr, Fe and Co too low in energy beside many of their compounds, so one that has been made can seem unstable, most of all where that element is among its competing phases."], "caution": "The crystal's structure or ground state is in some doubt; see the notes after the results.", "structure": {"cell": {"a": 4.22, "b": 8.429, "c": 5.965}, "sites": [["Sc", "2a", 0, 0.1269, 0], ["Ti", "2a", 0, 0.6234, 0.0103], ["Co", "2a", 0, 0.3831, 0.2626], ["Co", "2a", 0, 0.8633, 0.242], ["Sb", "2a", 0, 0.1284, 0.4978], ["Sb", "2a", 0, 0.6218, 0.5138]], "relaxed_in": "r²SCAN", "starting_structure": "a calculated one from the Open Quantum Materials Database"}, "values": {"plasma_frequency_eV": 2.11, "rms_fermi_velocity_1e5_m_per_s": 1.73, "resistivity_times_mean_free_path_1e-16_ohm_m2": 21.1, "lowest_plasma_frequency_eV": 1.93, "highest_plasma_frequency_eV": 2.38, "resistivity_times_mean_free_path_along_best_axis_1e-16_ohm_m2": 16.5, "resistivity_times_mean_free_path_along_worst_axis_1e-16_ohm_m2": 25.1, "spin_polarisation_of_current_percent": -10}, "ground_state": {"method": "r²SCAN", "program": "dft", "energy_above_hull_meV_per_atom": 83, "magnetic_order": "ferromagnetic", "kind_of_order_is_decided_in_this_method": false}, "notes_on_the_results": {"notes": ["The plasma frequency is 2.38 eV along a, 2.00 along b and 1.93 along c, with a root mean square of 2.11.", "The resistivity times λ is 16.5 × 10⁻¹⁶ Ω m² along a, 23.9 along b and 25.1 along c, with a harmonic mean of 21.1.", "The mean plasma frequency is 1.42 eV for the majority spin and 1.57 eV for the minority spin, which add in squares. In these sums the two spins have 0.29 and 0.72 states per eV and atom, with root-mean-square velocities of 2.15 and 1.52 × 10⁵ m/s. With one relaxation time, the current's spin polarisation is 10%, in favour of the minority spin.", "The remaining notes are on the crystal's structure and ground state.", "The magnetic order is undecided, since the lowest states are too close to rank with confidence. DFT often gives a metal weak moments that the real one lacks, so this one's may not be real."]}, "run_times": {"this_property": ["r²SCAN single point with band energies, 8 runs (12 atoms, 432 k-points, spin-polarised): from 58 s (bands at 184 k-points) to 1.8 min (bands at 320 k-points) on 16 vCPUs (AMD EPYC), summing to 12 min.", "BoltzTraP2, band interpolation and Boltzmann transport, 4 runs (12 atoms, 16 bands): from 7 s (184 irreducible k-points) to 12 s (1,104 irreducible k-points) on 4 vCPUs (AMD EPYC), summing to 35 s.", "Together these used 3.2 vCPU-hours."]}}